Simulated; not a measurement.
{"material": "amorphous Sc₀.₆Nb₀.₄O₁.₉ on GaN", "family": "amorphous insulators on GaN and silicon carbide", "design": {"channel": "GaN", "host": "Sc", "guest": "Nb", "share": 0.4, "nitrogen": 0}, "what": "one cell of amorphous Sc₀.₆Nb₀.₄O₁.₉", "formula": "Nb14Sc22O68", "method": "Quenched from the melt with the learned potential PET-MAD, which also gave the vibrations, and relaxed with its cell in r²SCAN (our DFT code). The gap with vibrations is from one snapshot, so its difference from the gap at rest is noisy. A gap is at Γ. It passes over one filled level for every 20 anions, and up to as many empty ones that are spread over fewer than ten atoms. Our DFT code is version 0.2.0, and VASP is version 6.6.1, in our patched build r10. PET-MAD gives forces in two ways, as the gradient of its energy and by a quicker direct prediction, which needn't agree with it. This cell was quenched with the gradient, and the glasses in the method's own check against measurements with the direct forces. The optical permittivity is from r²SCAN in VASP.", "check_against_measurements": {"summary": "Barriers for holes were compared with 18 photoemission values from three groups, mostly of simple oxides on GaN. A change of insulator within one group's values was 0.63 eV off, against 1.03 eV for predicting no change, but among the metal oxides alone it was hardly better than predicting no change. Barriers for electrons failed the same check (1.6 eV off, no better than no change), and oxynitrides, the interface's own dipole and the other properties are unchecked.", "properties": {"barrier for holes": {"bar": "missed, with an error in a change of 0.63 eV, where 0.5 was allowed and predicting no change gives 1.03", "least_change_taken_as_resolved": "0.65 eV"}}, "failed": {"barrier for electrons": "an error in a change of 1.63 eV, against a bar of 0.50 and 1.60 for predicting no change"}}, "known_limit": "Against 12 measured cases on GaN and SiC, ten of this method's conduction edges were within about 0.8 eV, as often high as low. MgO's was about 3 eV too low, and that of an oxide of Al and Ti 1.5 eV too high. So a change in the barrier for electrons between insulators was no better than predicting none.", "caveats": ["By our own rule, a cell is partly crystallised if its cations' strongest Bragg peak is over half a perfect crystal's. Glassy ones have 0.15 to 0.4 of it, and some lie between.", "The hybrid's gaps of these glasses can miss those of real films by about 2 eV either way. Silica's is 9.9 eV against a measured 8.9 (Afanas'ev and Stesmans, 2000), and MgO's barriers on GaN are 2.3 eV for holes and 0.1 for electrons, against a measured 1.2 and 2.8 (Supardan and colleagues, 2019)."], "quench_ps": 14.1, "partly_crystallised": false, "density_g_cm3": 3.803, "optical_permittivity_zz": 4.059, "gap_ev": {"r2scan": 3.929, "hse06": 4.988, "dielectric_dependent_pbe0": 5.727, "dielectric_dependent_pbe0_with_vibrations": 5.548}, "cations": {"Nb": {"anions_around": 5.286, "median_bond_angstrom": 1.945}, "Sc": {"anions_around": 5.682, "median_bond_angstrom": 2.102}}, "largest_force_left_ev_angstrom": 0.031, "structure_from_learned_potential": {"lattice_angstrom": [[11.405, 0.0, 0.0], [0.0, 11.405, 0.0], [0.0, 0.0, 11.405]], "sites_fractional": [["O", 0.1026, 0.6077, 0.2443], ["Nb", 0.924, 0.6014, 0.8377], ["Sc", 0.8457, 0.1565, 0.5389], ["Nb", 0.586, 0.2524, 0.627], ["O", 0.0331, 0.8651, 0.1711], ["O", 0.3656, 0.1234, 0.2881], ["O", 0.6132, 0.0325, 0.1614], ["Nb", 0.7575, 0.327, 0.0684], ["Nb", 0.7646, 0.0575, 0.2382], ["Sc", 0.5717, 0.9229, 0.0177], ["O", 0.5744, 0.2822, 0.0353], ["O", 0.5836, 0.2151, 0.8049], ["Sc", 0.5524, 0.9735, 0.5923], ["Sc", 0.9273, 0.3289, 0.7847], ["O", 0.0768, 0.2771, 0.8675], ["O", 0.7587, 0.0935, 0.3918], ["O", 0.4683, 0.8617, 0.4801], ["O", 0.5118, 0.2857, 0.3215], ["Sc", 0.4612, 0.6908, 0.2113], ["O", 0.3445, 0.6027, 0.0911], ["Sc", 0.596, 0.7103, 0.4885], ["Nb", 0.2994, 0.8467, 0.462], ["O", 0.1788, 0.4781, 0.0098], ["O", 0.6159, 0.7503, 0.3213], ["O", 0.0087, 0.1917, 0.4782], ["Sc", 0.3384, 0.5717, 0.437], ["O", 0.2499, 0.263, 0.6015], ["Sc", 0.8933, 0.4785, 0.2771], ["O", 0.9346, 0.7283, 0.4818], ["Sc", 0.097, 0.0368, 0.4414], ["O", 0.4409, 0.0312, 0.9626], ["O", 0.2009, 0.5098, 0.5261], ["Sc", 0.3818, 0.2188, 0.4476], ["O", 0.9078, 0.3783, 0.1276], ["O", 0.0216, 0.6226, 0.6991], ["O", 0.1253, 0.1712, 0.0721], ["O", 0.1314, 0.8524, 0.4048], ["Nb", 0.0445, 0.004, 0.0899], ["O", 0.5134, 0.5631, 0.4325], ["O", 0.2886, 0.7293, 0.5777], ["O", 0.332, 0.7272, 0.3411], ["O", 0.7086, 0.972, 0.8951], ["Sc", 0.8409, 0.8543, 0.908], ["O", 0.7096, 0.2976, 0.5279], ["O", 0.2672, 0.1599, 0.8217], ["O", 0.7167, 0.2234, 0.1889], ["Nb", 0.2245, 0.1949, 0.2283], ["O", 0.8113, 0.2449, 0.9392], ["O", 0.5988, 0.4048, 0.7252], ["Nb", 0.5439, 0.3665, 0.8923], ["O", 0.3435, 0.2082, 0.0929], ["O", 0.4801, 0.128, 0.563], ["Sc", 0.326, 0.5328, 0.9203], ["O", 0.9557, 0.9754, 0.9598], ["O", 0.8751, 0.8332, 0.7278], ["O", 0.7574, 0.6504, 0.8394], ["O", 0.2216, 0.2674, 0.3789], ["O", 0.2445, 0.4642, 0.7684], ["O", 0.6966, 0.8591, 0.5469], ["Nb", 0.8584, 0.8464, 0.5702], ["O", 0.1521, 0.3596, 0.1913], ["O", 0.9113, 0.0851, 0.1689], ["O", 0.9647, 0.4515, 0.4359], ["O", 0.4865, 0.8248, 0.126], ["O", 0.3016, 0.6806, 0.8112], ["Sc", 0.0248, 0.7552, 0.3039], ["Sc", 0.106, 0.3435, 0.4952], ["Sc", 0.9089, 0.5584, 0.5594], ["Sc", 0.6336, 0.6343, 0.9741], ["O", 0.9342, 0.9827, 0.5262], ["O", 0.9623, 0.7189, 0.9354], ["Nb", 0.22, 0.5186, 0.1745], ["Sc", 0.5116, 0.1859, 0.1811], ["O", 0.6203, 0.6194, 0.145], ["Nb", 0.201, 0.3046, 0.7496], ["O", 0.5065, 0.5439, 0.8857], ["Nb", 0.4445, 0.758, 0.7703], ["O", 0.7946, 0.8895, 0.2532], ["O", 0.2022, 0.9728, 0.0139], ["O", 0.329, 0.4833, 0.2904], ["Nb", 0.7319, 0.7392, 0.2074], ["O", 0.691, 0.4544, 0.9751], ["O", 0.5387, 0.6755, 0.664], ["Sc", 0.7362, 0.1196, 0.8154], ["O", 0.4804, 0.3448, 0.538], ["O", 0.4446, 0.908, 0.7171], ["O", 0.6824, 0.091, 0.6416], ["O", 0.2621, 0.0058, 0.4974], ["O", 0.8682, 0.1852, 0.714], ["O", 0.7368, 0.6081, 0.5479], ["Sc", 0.1942, 0.6042, 0.6718], ["O", 0.8679, 0.6564, 0.2502], ["O", 0.8433, 0.4789, 0.7092], ["O", 0.1276, 0.0676, 0.2688], ["Sc", 0.6057, 0.4063, 0.4003], ["Sc", 0.0628, 0.3434, 0.0311], ["Nb", 0.297, 0.0987, 0.9704], ["O", 0.956, 0.465, 0.9154], ["O", 0.3857, 0.3564, 0.9006], ["O", 0.5366, 0.7764, 0.9005], ["O", 0.7333, 0.4421, 0.2884], ["O", 0.7303, 0.7889, 0.0429], ["O", 0.0567, 0.3567, 0.6661], ["Sc", 0.6773, 0.556, 0.7044]]}, "structure_after_r2scan": {"lattice_angstrom": [[11.103, 0.172, 0.2], [0.172, 11.383, -0.067], [0.2, -0.067, 11.675]], "sites_fractional": [["O", 0.1098, 0.6217, 0.2496], ["Nb", 0.9205, 0.5958, 0.8338], ["Sc", 0.8405, 0.1532, 0.5419], ["Nb", 0.5749, 0.2466, 0.6339], ["O", 0.0519, 0.8654, 0.1595], ["O", 0.3667, 0.1224, 0.283], ["O", 0.6186, 0.025, 0.1713], ["Nb", 0.7563, 0.3186, 0.0629], ["Nb", 0.7712, 0.05, 0.2408], ["Sc", 0.5822, 0.9228, 0.0247], ["O", 0.5801, 0.2812, 0.0358], ["O", 0.5816, 0.2188, 0.81], ["Sc", 0.5449, 0.9674, 0.5976], ["Sc", 0.9234, 0.325, 0.7853], ["O", 0.0806, 0.2733, 0.8629], ["O", 0.7631, 0.0945, 0.3889], ["O", 0.4603, 0.8558, 0.4905], ["O", 0.5102, 0.2825, 0.329], ["Sc", 0.4648, 0.6698, 0.2109], ["O", 0.3469, 0.6114, 0.0809], ["Sc", 0.5898, 0.7042, 0.4928], ["Nb", 0.2924, 0.8452, 0.4529], ["O", 0.1706, 0.4929, 0.0083], ["O", 0.615, 0.7382, 0.3264], ["O", 0.0029, 0.1932, 0.4768], ["Sc", 0.3228, 0.5754, 0.4268], ["O", 0.2421, 0.2459, 0.5957], ["Sc", 0.8914, 0.472, 0.2814], ["O", 0.9296, 0.7235, 0.4858], ["Sc", 0.0908, 0.0378, 0.4308], ["O", 0.4548, 0.0445, 0.9804], ["O", 0.2051, 0.4975, 0.5277], ["Sc", 0.3783, 0.21, 0.4462], ["O", 0.902, 0.381, 0.1241], ["O", 0.0188, 0.6156, 0.6945], ["O", 0.1356, 0.1773, 0.0673], ["O", 0.1205, 0.8574, 0.3954], ["Nb", 0.0571, 0.0031, 0.0806], ["O", 0.4988, 0.5608, 0.4435], ["O", 0.2664, 0.7222, 0.5573], ["O", 0.3373, 0.7364, 0.3319], ["O", 0.7138, 0.9727, 0.9042], ["Sc", 0.8515, 0.8527, 0.9077], ["O", 0.7023, 0.2905, 0.5368], ["O", 0.2967, 0.1805, 0.8239], ["O", 0.7189, 0.2196, 0.1859], ["Nb", 0.2258, 0.2024, 0.2268], ["O", 0.8179, 0.2365, 0.9366], ["O", 0.5826, 0.4044, 0.7251], ["Nb", 0.5485, 0.3743, 0.8954], ["O", 0.349, 0.2221, 0.0985], ["O", 0.4775, 0.122, 0.5616], ["Sc", 0.3216, 0.5435, 0.917], ["O", 0.9694, 0.9716, 0.9557], ["O", 0.8734, 0.835, 0.7287], ["O", 0.7529, 0.6542, 0.8423], ["O", 0.2236, 0.2796, 0.3731], ["O", 0.2546, 0.4564, 0.7651], ["O", 0.6931, 0.854, 0.5481], ["Nb", 0.8577, 0.8465, 0.5742], ["O", 0.1498, 0.3707, 0.1867], ["O", 0.9157, 0.0808, 0.1616], ["O", 0.9666, 0.4514, 0.4361], ["O", 0.5239, 0.8001, 0.1302], ["O", 0.2937, 0.6842, 0.8036], ["Sc", 0.0074, 0.7685, 0.2948], ["Sc", 0.1021, 0.3403, 0.4973], ["Sc", 0.903, 0.5537, 0.5617], ["Sc", 0.6295, 0.6436, 0.9792], ["O", 0.9308, 0.9827, 0.5271], ["O", 0.9715, 0.7114, 0.925], ["Nb", 0.2191, 0.5267, 0.1673], ["Sc", 0.5172, 0.1886, 0.1837], ["O", 0.638, 0.6021, 0.1453], ["Nb", 0.2023, 0.3021, 0.7416], ["O", 0.5121, 0.5567, 0.8757], ["Nb", 0.4394, 0.7671, 0.7809], ["O", 0.8135, 0.8806, 0.2589], ["O", 0.2181, 0.9821, 0.9977], ["O", 0.3427, 0.5008, 0.2708], ["Nb", 0.7269, 0.7366, 0.2054], ["O", 0.6897, 0.452, 0.9681], ["O", 0.5345, 0.6881, 0.6696], ["Sc", 0.7351, 0.1152, 0.8148], ["O", 0.4676, 0.3374, 0.5465], ["O", 0.4302, 0.9148, 0.7255], ["O", 0.6764, 0.084, 0.6492], ["O", 0.2583, 0.0094, 0.4814], ["O", 0.8658, 0.1831, 0.7121], ["O", 0.7261, 0.598, 0.556], ["Sc", 0.1967, 0.5975, 0.6674], ["O", 0.8662, 0.6502, 0.2464], ["O", 0.8355, 0.4759, 0.7143], ["O", 0.1269, 0.0768, 0.2619], ["Sc", 0.5965, 0.4007, 0.4165], ["Sc", 0.0638, 0.3509, 0.0252], ["Nb", 0.3071, 0.1167, 0.9716], ["O", 0.9525, 0.46, 0.9121], ["O", 0.39, 0.3764, 0.9315], ["O", 0.5312, 0.7878, 0.907], ["O", 0.7327, 0.4399, 0.3165], ["O", 0.7412, 0.7872, 0.0435], ["O", 0.053, 0.3604, 0.6675], ["Sc", 0.6643, 0.5564, 0.715]]}, "run_times": ["r²SCAN and HSE06 on the channel's crystal in our DFT code (4 atoms): 11 s on 16 vCPUs (Intel Xeon).", "melt and quench of the insulator on the channel with PET-MAD, 10 runs (287 atoms): 770 to 1,794 s each on 16 vCPUs (AMD EPYC, Intel Xeon).", "r²SCAN relaxation of the stack in our DFT code, 10 runs (377 atoms): 385 to 1,036 s each on 16 vCPUs (AMD EPYC, Intel Xeon).", "melt, quench and vibrations of the glass with PET-MAD, on its energy's gradient, 6 runs (104 atoms): 3,013 to 3,634 s each on 4 vCPUs (AMD EPYC).", "r²SCAN relaxation of the glass in our DFT code, 6 runs (104 atoms): 134 to 355 s each on 16 vCPUs (AMD EPYC, Intel Xeon).", "levels of the glass in our DFT code, once with HSE06 and twice with dielectric-dependent PBE0, 6 runs (104 atoms): 262 to 483 s each on 16 vCPUs (AMD EPYC, Intel Xeon)."]}